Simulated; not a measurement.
{"material": "amorphous Ga₂Hf₂O₇ on GaAs", "family": "amorphous insulators on silicon, germanium and other cubic channels", "design": {"channel": "GaAs", "host": "Ga", "guest": "Hf", "share": 0.5, "nitrogen": 0}, "what": "one periodic stack of amorphous Ga₂Hf₂O₇ and GaAs(001), with two interfaces", "formula": "Ga74Hf26As40O103", "method": "A stack is periodic, with two abrupt interfaces on GaAs(001), and has no native oxide, interlayer, hydrogen or fixed charge. Both of the channel's faces end in Ga. The insulator has just enough extra anions to take the electrons of the faces' cut bonds. The insulator was melted and quenched between the faces by the learned potential PET-MAD, with every mass set to 25 u, under restraints that keep the channel whole, its back bonds free of anions, the anions apart and the film unpolarised. Then r²SCAN relaxed it for up to about eight steps at one k-point, with the channel's inner planes held, and lined up the two sides by the potentials at their atoms. The insulator's edges are medians over 6 cells of the glass alone, which PET-MAD quenched and r²SCAN relaxed. They are from PBE0 with 1/ε∞ of exact exchange, in one snapshot of PET-MAD's zero-point and 300 K vibrations. The channel's edges are HSE06's at r²SCAN's lattice, with the valence edge raised as spin–orbit coupling raises r²SCAN's. The code is our DFT code, but for the channel's lattice and spin–orbit shift and the glass's ε∞, which are VASP's.", "check_against_measurements": {"summary": "This method failed its check, against internal photoemission from one group on 12 channels and photoemission from seven groups on silicon. Between channels, a change in the insulator's conduction edge over the channel's valence edge was 0.68 eV off (root mean square), where 0.5 was allowed and predicting no change gives 0.70. A change of insulator was 0.69 eV off for electrons, against 0.64, and 0.87 for holes, against 0.92. Without silica, both were about twice as far off as predicting no change. Against internal photoemission, the conduction edges of insulators other than silica lay 0.5 eV too low on silicon, on average, and 0.5 eV too high on germanium. Barriers for holes were 0.7 eV too high on average, and Al₂O₃'s and HfO₂'s on silicon 0.9 to 2.3 eV too high. Nine of the alloy channels weren't compared, SiGe among them. The channel's gap, which the barrier for electrons subtracts, is unchecked, as are the density, the permittivity and the bonds.", "properties": {}}, "caveats": ["The potential feels no long-range field, and it sets where the ions near the interface end up, and so the interface's dipole. Melting eight pairs again in r²SCAN moved their mean barriers by up to 0.7 eV, and the standard errors leave that out.", "A stack has a gap if r²SCAN gives it over 0.3 eV at its one k-point. The others are averaged in, and the mean is unsound if they are the majority.", "By our own rule, a cell is partly crystallised if its cations' strongest Bragg peak is over half a perfect crystal's. Glassy ones have 0.15 to 0.4 of it, and some lie between.", "The hybrid's gaps of these glasses can miss those of real films by about 2 eV either way. Silica's is 9.9 eV against a measured 8.9 (Afanas'ev and Stesmans, 2000)."], "this_stack": {"electron_barrier_ev": 1.394, "hole_barrier_ev": 2.971, "r2scan_gap_at_one_k_point_ev": 1.652}, "mean_of_all_stacks": {"electron_barrier_ev": 1.384, "hole_barrier_ev": 2.981, "percent_with_a_gap": 100.0}, "partly_crystallised": false, "strongest_bragg_peak_of_the_cations": 0.365, "mean_atom_of_the_channel_faces": {"bonds_to_insulator_anions": 1.938, "bonds_to_insulator_cations": 0.125, "bonds_along_the_face": 0.0, "share_with_under_four_bonds": 0.125}, "largest_force_left_ev_angstrom": 0.109, "quench_ps": 13.8, "structure_from_learned_potential": {"lattice_angstrom": [[11.336, 0.0, 0.0], [0.0, 11.336, 0.0], [0.0, 0.0, 32.926]], "sites_fractional": [["Ga", 0.0242, 0.036, 0.4229], ["Ga", 0.2235, 0.2482, 0.4321], ["Ga", 0.9958, 0.4866, 0.4344], ["Ga", 0.2797, 0.8007, 0.4337], ["Ga", 0.5021, 0.9813, 0.4296], ["Ga", 0.7677, 0.2884, 0.443], ["Ga", 0.5206, 0.5244, 0.4146], ["Ga", 0.7113, 0.7119, 0.4364], ["As", 0.1211, 0.3797, 0.3855], ["As", 0.3744, 0.1272, 0.3925], ["As", 0.1349, 0.8857, 0.3865], ["As", 0.3609, 0.6346, 0.3882], ["As", 0.6345, 0.3677, 0.3867], ["As", 0.8589, 0.1319, 0.3884], ["As", 0.6258, 0.8594, 0.3861], ["As", 0.8708, 0.6215, 0.3937], ["Ga", 0.9958, 0.2493, 0.3449], ["Ga", 0.2589, 0.0081, 0.344], ["Ga", 0.9984, 0.7508, 0.3473], ["Ga", 0.248, 0.4994, 0.3438], ["Ga", 0.4963, 0.2459, 0.3457], ["Ga", 0.749, 0.9955, 0.3447], ["Ga", 0.4966, 0.7475, 0.3431], ["Ga", 0.7546, 0.5023, 0.3445], ["As", 0.125, 0.125, 0.3013], ["As", 0.375, 0.375, 0.3013], ["As", 0.125, 0.625, 0.3013], ["As", 0.375, 0.875, 0.3013], ["As", 0.625, 0.125, 0.3013], ["As", 0.875, 0.375, 0.3013], ["As", 0.625, 0.625, 0.3013], ["As", 0.875, 0.875, 0.3013], ["Ga", 0.0, 0.0, 0.2582], ["Ga", 0.25, 0.25, 0.2582], ["Ga", 0.0, 0.5, 0.2582], ["Ga", 0.25, 0.75, 0.2582], ["Ga", 0.5, 0.0, 0.2582], ["Ga", 0.75, 0.25, 0.2582], ["Ga", 0.5, 0.5, 0.2582], ["Ga", 0.75, 0.75, 0.2582], ["As", 0.125, 0.375, 0.2152], ["As", 0.375, 0.125, 0.2152], ["As", 0.125, 0.875, 0.2152], ["As", 0.375, 0.625, 0.2152], ["As", 0.625, 0.375, 0.2152], ["As", 0.875, 0.125, 0.2152], ["As", 0.625, 0.875, 0.2152], ["As", 0.875, 0.625, 0.2152], ["Ga", 0.0, 0.25, 0.1721], ["Ga", 0.25, 0.0, 0.1721], ["Ga", 0.0, 0.75, 0.1721], ["Ga", 0.25, 0.5, 0.1721], ["Ga", 0.5, 0.25, 0.1721], ["Ga", 0.75, 0.0, 0.1721], ["Ga", 0.5, 0.75, 0.1721], ["Ga", 0.75, 0.5, 0.1721], ["As", 0.125, 0.125, 0.1291], ["As", 0.375, 0.375, 0.1291], ["As", 0.125, 0.625, 0.1291], ["As", 0.375, 0.875, 0.1291], ["As", 0.625, 0.125, 0.1291], ["As", 0.875, 0.375, 0.1291], ["As", 0.625, 0.625, 0.1291], ["As", 0.875, 0.875, 0.1291], ["Ga", 0.9925, 0.0066, 0.0864], ["Ga", 0.2435, 0.2564, 0.0865], ["Ga", 0.9998, 0.5065, 0.0846], ["Ga", 0.2504, 0.7439, 0.0842], ["Ga", 0.4973, 0.0038, 0.0884], ["Ga", 0.753, 0.2509, 0.0854], ["Ga", 0.5007, 0.5052, 0.0836], ["Ga", 0.7492, 0.7514, 0.0834], ["As", 0.1395, 0.3942, 0.0417], ["As", 0.375, 0.1343, 0.0461], ["As", 0.1176, 0.8787, 0.0455], ["As", 0.3762, 0.624, 0.0366], ["As", 0.6335, 0.3799, 0.0424], ["As", 0.8797, 0.1329, 0.0394], ["As", 0.6185, 0.8876, 0.0435], ["As", 0.8729, 0.6218, 0.0374], ["Ga", 0.0076, 0.2812, 0.0013], ["Ga", 0.2808, 0.9732, 0.013], ["Ga", 0.0092, 0.7494, 0.9997], ["Ga", 0.2928, 0.4704, 0.988], ["Ga", 0.4969, 0.2624, 0.0026], ["Ga", 0.7026, 0.0501, 0.004], ["Ga", 0.4765, 0.7844, 0.9993], ["Ga", 0.7764, 0.4618, 0.9924], ["Hf", 0.5533, 0.9768, 0.7468], ["Ga", 0.2832, 0.4063, 0.8113], ["O", 0.6637, 0.3507, 0.4832], ["O", 0.3079, 0.7482, 0.6705], ["O", 0.3809, 0.0155, 0.7536], ["O", 0.1747, 0.8134, 0.7438], ["O", 0.1744, 0.0741, 0.7472], ["Hf", 0.4263, 0.6872, 0.7797], ["Ga", 0.2766, 0.4218, 0.5153], ["O", 0.9174, 0.3539, 0.4548], ["Hf", 0.7614, 0.5584, 0.5792], ["Ga", 0.9003, 0.247, 0.7945], ["O", 0.7921, 0.5458, 0.7477], ["O", 0.7508, 0.1697, 0.779], ["Ga", 0.5597, 0.2549, 0.6811], ["O", 0.3062, 0.2588, 0.6948], ["Hf", 0.8108, 0.9856, 0.8163], ["Ga", 0.5334, 0.4876, 0.6495], ["O", 0.586, 0.6562, 0.7955], ["O", 0.7446, 0.7418, 0.5818], ["O", 0.7286, 0.2641, 0.6873], ["O", 0.5853, 0.9365, 0.5756], ["Ga", 0.5951, 0.2438, 0.7814], ["O", 0.6952, 0.0218, 0.7097], ["Hf", 0.466, 0.2504, 0.5788], ["O", 0.564, 0.7365, 0.9572], ["Ga", 0.7411, 0.2886, 0.5294], ["Ga", 0.9204, 0.1327, 0.6346], ["O", 0.1157, 0.3891, 0.6328], ["Hf", 0.9868, 0.5078, 0.8454], ["O", 0.9489, 0.5197, 0.5918], ["O", 0.7665, 0.7812, 0.8986], ["O", 0.5276, 0.181, 0.7315], ["Ga", 0.9876, 0.238, 0.4929], ["Ga", 0.2537, 0.8553, 0.8516], ["O", 0.6012, 0.593, 0.4583], ["O", 0.1051, 0.2197, 0.5341], ["O", 0.136, 0.508, 0.7216], ["O", 0.4613, 0.1836, 0.8045], ["O", 0.7882, 0.0412, 0.6189], ["O", 0.7457, 0.256, 0.9045], ["Ga", 0.0219, 0.0758, 0.7336], ["O", 0.642, 0.1811, 0.5568], ["O", 0.1265, 0.674, 0.9707], ["O", 0.0592, 0.5547, 0.479], ["O", 0.9849, 0.3711, 0.8885], ["Ga", 0.8067, 0.3855, 0.6595], ["O", 0.5448, 0.0959, 0.6441], ["Hf", 0.0305, 0.5946, 0.5355], ["O", 0.9997, 0.6642, 0.8804], ["O", 0.2363, 0.2477, 0.8031], ["O", 0.3635, 0.8845, 0.9795], ["O", 0.1616, 0.9908, 0.5231], ["O", 0.1825, 0.187, 0.8822], ["O", 0.6269, 0.0348, 0.4601], ["Hf", 0.6419, 0.1252, 0.9132], ["Ga", 0.0795, 0.8742, 0.5013], ["O", 0.0559, 0.1483, 0.6047], ["O", 0.9577, 0.1005, 0.9119], ["O", 0.8855, 0.2898, 0.6223], ["Hf", 0.1607, 0.3478, 0.9047], ["Hf", 0.9666, 0.5271, 0.742], ["O", 0.2627, 0.713, 0.8832], ["O", 0.1763, 0.6807, 0.5615], ["O", 0.3517, 0.6115, 0.7317], ["Ga", 0.8007, 0.1491, 0.7199], ["O", 0.752, 0.8046, 0.4799], ["O", 0.1436, 0.4453, 0.5471], ["O", 0.5128, 0.5857, 0.888], ["O", 0.6723, 0.4214, 0.555], ["O", 0.5389, 0.4181, 0.7013], ["O", 0.8766, 0.3409, 0.9727], ["O", 0.3497, 0.8245, 0.8062], ["Hf", 0.5582, 0.7624, 0.592], ["O", 0.1592, 0.4671, 0.8501], ["O", 0.5853, 0.6178, 0.5532], ["Hf", 0.3548, 0.1776, 0.8533], ["Ga", 0.8993, 0.2628, 0.9204], ["Ga", 0.2466, 0.9365, 0.7733], ["O", 0.5277, 0.3273, 0.6288], ["Hf", 0.0342, 0.3224, 0.5803], ["O", 0.8273, 0.1676, 0.4856], ["O", 0.736, 0.0229, 0.872], ["O", 0.3515, 0.5633, 0.818], ["O", 0.3956, 0.3534, 0.9746], ["Ga", 0.2996, 0.6981, 0.5233], ["O", 0.119, 0.6648, 0.6461], ["O", 0.7313, 0.5329, 0.9466], ["O", 0.3704, 0.5604, 0.5051], ["O", 0.4823, 0.1394, 0.8915], ["O", 0.9962, 0.6955, 0.723], ["O", 0.8037, 0.9585, 0.534], ["O", 0.8458, 0.602, 0.5271], ["Ga", 0.6745, 0.9872, 0.6558], ["Hf", 0.7072, 0.5365, 0.7977], ["O", 0.2503, 0.4914, 0.9314], ["O", 0.3865, 0.0869, 0.5674], ["O", 0.7319, 0.0018, 0.9513], ["O", 0.3441, 0.363, 0.8673], ["O", 0.95, 0.1231, 0.8255], ["O", 0.706, 0.4937, 0.6355], ["O", 0.1942, 0.9358, 0.6044], ["Ga", 0.8622, 0.7345, 0.8568], ["O", 0.635, 0.3837, 0.8004], ["Ga", 0.379, 0.4542, 0.7148], ["O", 0.0931, 0.2765, 0.9538], ["O", 0.5976, 0.1567, 0.9761], ["O", 0.9304, 0.4042, 0.7981], ["Hf", 0.8623, 0.9441, 0.9165], ["O", 0.9267, 0.0743, 0.686], ["O", 0.366, 0.3769, 0.7626], ["O", 0.984, 0.7765, 0.5305], ["O", 0.8068, 0.5765, 0.8479], ["O", 0.4058, 0.8755, 0.4537], ["O", 0.5151, 0.6468, 0.6387], ["O", 0.4348, 0.3716, 0.5376], ["O", 0.3884, 0.7607, 0.5645], ["O", 0.9447, 0.221, 0.7414], ["O", 0.1211, 0.8894, 0.8142], ["O", 0.4166, 0.8651, 0.627], ["Ga", 0.4622, 0.0032, 0.6065], ["Hf", 0.3491, 0.5502, 0.8801], ["Hf", 0.1844, 0.6717, 0.7057], ["Hf", 0.6495, 0.6535, 0.9178], ["O", 0.9245, 0.479, 0.6812], ["O", 0.1543, 0.9116, 0.8975], ["Hf", 0.0814, 0.0458, 0.8625], ["Hf", 0.0058, 0.7971, 0.7739], ["O", 0.9333, 0.9628, 0.7621], ["O", 0.5008, 0.8128, 0.7299], ["O", 0.9376, 0.9166, 0.8617], ["Hf", 0.3266, 0.1938, 0.7517], ["Ga", 0.4728, 0.7755, 0.6753], ["O", 0.2915, 0.3354, 0.4706], ["Ga", 0.0348, 0.5275, 0.6425], ["Hf", 0.2513, 0.7769, 0.6113], ["O", 0.6467, 0.9581, 0.7942], ["O", 0.3501, 0.4756, 0.659], ["Hf", 0.5547, 0.4933, 0.5128], ["O", 0.9, 0.3177, 0.5384], ["O", 0.2039, 0.7691, 0.4831], ["O", 0.2961, 0.2574, 0.6003], ["Hf", 0.1107, 0.7477, 0.918], ["O", 0.2708, 0.0226, 0.8404], ["O", 0.012, 0.6224, 0.7969], ["O", 0.9685, 0.8358, 0.9504], ["Ga", 0.7093, 0.0377, 0.5693], ["Hf", 0.1957, 0.0839, 0.5698], ["O", 0.0895, 0.1633, 0.4517], ["Ga", 0.265, 0.3394, 0.6478], ["O", 0.9658, 0.943, 0.4655], ["Hf", 0.786, 0.9912, 0.4752], ["Ga", 0.8199, 0.7759, 0.5314], ["O", 0.8437, 0.8023, 0.8064], ["O", 0.6223, 0.8372, 0.6515]]}, "structure_after_r2scan": {"lattice_angstrom": [[11.336, 0.0, 0.0], [0.0, 11.336, 0.0], [0.0, 0.0, 32.926]], "sites_fractional": [["Ga", 0.0257, 0.0279, 0.4237], ["Ga", 0.2272, 0.2382, 0.4319], ["Ga", 0.9964, 0.4763, 0.4345], ["Ga", 0.2829, 0.7955, 0.4337], ["Ga", 0.5059, 0.9751, 0.431], ["Ga", 0.7699, 0.277, 0.4414], ["Ga", 0.5187, 0.5192, 0.4152], ["Ga", 0.7125, 0.7014, 0.437], ["As", 0.1241, 0.3732, 0.3861], ["As", 0.3782, 0.1218, 0.3929], ["As", 0.1367, 0.8815, 0.3866], ["As", 0.3616, 0.6312, 0.3884], ["As", 0.6338, 0.3656, 0.3864], ["As", 0.8603, 0.126, 0.3892], ["As", 0.6275, 0.8527, 0.3868], ["As", 0.8721, 0.6147, 0.3942], ["Ga", 0.9954, 0.2477, 0.3451], ["Ga", 0.259, 0.0069, 0.3441], ["Ga", 0.9975, 0.7484, 0.3476], ["Ga", 0.2465, 0.4971, 0.3439], ["Ga", 0.4954, 0.2447, 0.3456], ["Ga", 0.7466, 0.9928, 0.3451], ["Ga", 0.4959, 0.7455, 0.3432], ["Ga", 0.7533, 0.5014, 0.3445], ["As", 0.125, 0.125, 0.3013], ["As", 0.375, 0.375, 0.3013], ["As", 0.125, 0.625, 0.3013], ["As", 0.375, 0.875, 0.3013], ["As", 0.625, 0.125, 0.3013], ["As", 0.875, 0.375, 0.3013], ["As", 0.625, 0.625, 0.3013], ["As", 0.875, 0.875, 0.3013], ["Ga", 0.0, 0.0, 0.2582], ["Ga", 0.25, 0.25, 0.2582], ["Ga", 0.0, 0.5, 0.2582], ["Ga", 0.25, 0.75, 0.2582], ["Ga", 0.5, 0.0, 0.2582], ["Ga", 0.75, 0.25, 0.2582], ["Ga", 0.5, 0.5, 0.2582], ["Ga", 0.75, 0.75, 0.2582], ["As", 0.125, 0.375, 0.2152], ["As", 0.375, 0.125, 0.2152], ["As", 0.125, 0.875, 0.2152], ["As", 0.375, 0.625, 0.2152], ["As", 0.625, 0.375, 0.2152], ["As", 0.875, 0.125, 0.2152], ["As", 0.625, 0.875, 0.2152], ["As", 0.875, 0.625, 0.2152], ["Ga", 0.0, 0.25, 0.1721], ["Ga", 0.25, 0.0, 0.1721], ["Ga", 0.0, 0.75, 0.1721], ["Ga", 0.25, 0.5, 0.1721], ["Ga", 0.5, 0.25, 0.1721], ["Ga", 0.75, 0.0, 0.1721], ["Ga", 0.5, 0.75, 0.1721], ["Ga", 0.75, 0.5, 0.1721], ["As", 0.125, 0.125, 0.1291], ["As", 0.375, 0.375, 0.1291], ["As", 0.125, 0.625, 0.1291], ["As", 0.375, 0.875, 0.1291], ["As", 0.625, 0.125, 0.1291], ["As", 0.875, 0.375, 0.1291], ["As", 0.625, 0.625, 0.1291], ["As", 0.875, 0.875, 0.1291], ["Ga", 0.9936, 0.0047, 0.0865], ["Ga", 0.2447, 0.2551, 0.0864], ["Ga", 0.9998, 0.5059, 0.0845], ["Ga", 0.2507, 0.7434, 0.0841], ["Ga", 0.4985, 0.0018, 0.0882], ["Ga", 0.7515, 0.2512, 0.0856], ["Ga", 0.4992, 0.5049, 0.0838], ["Ga", 0.75, 0.7501, 0.0841], ["As", 0.139, 0.392, 0.0413], ["As", 0.3745, 0.1309, 0.046], ["As", 0.1165, 0.8762, 0.0449], ["As", 0.3747, 0.6223, 0.0364], ["As", 0.629, 0.378, 0.0429], ["As", 0.877, 0.1299, 0.0403], ["As", 0.6201, 0.8841, 0.0438], ["As", 0.87, 0.6194, 0.0381], ["Ga", 0.0013, 0.2791, 0.0033], ["Ga", 0.2798, 0.9704, 0.0127], ["Ga", 0.0085, 0.7432, 0.0003], ["Ga", 0.2873, 0.4674, 0.9882], ["Ga", 0.495, 0.2587, 0.0023], ["Ga", 0.7017, 0.0469, 0.0043], ["Ga", 0.4776, 0.7825, 0.9999], ["Ga", 0.7719, 0.4605, 0.9941], ["Hf", 0.5544, 0.9598, 0.7468], ["Ga", 0.2823, 0.3921, 0.8122], ["O", 0.6667, 0.3345, 0.4824], ["O", 0.3102, 0.7315, 0.6706], ["O", 0.3831, 0.0011, 0.7554], ["O", 0.1774, 0.7977, 0.7436], ["O", 0.1778, 0.0605, 0.7469], ["Hf", 0.4227, 0.6708, 0.7794], ["Ga", 0.2807, 0.4065, 0.5157], ["O", 0.9187, 0.3429, 0.4549], ["Hf", 0.7634, 0.5408, 0.5789], ["Ga", 0.8996, 0.2345, 0.7946], ["O", 0.7911, 0.5378, 0.7472], ["O", 0.7531, 0.1508, 0.7798], ["Ga", 0.5617, 0.2391, 0.6818], ["O", 0.3095, 0.2577, 0.6974], ["Hf", 0.8107, 0.975, 0.8163], ["Ga", 0.5339, 0.4715, 0.6501], ["O", 0.5806, 0.6337, 0.7953], ["O", 0.7469, 0.7254, 0.5821], ["O", 0.7302, 0.2475, 0.6877], ["O", 0.5877, 0.9202, 0.5762], ["Ga", 0.5962, 0.2247, 0.7823], ["O", 0.6974, 0.0054, 0.7103], ["Hf", 0.4699, 0.2345, 0.5791], ["O", 0.565, 0.7376, 0.9572], ["Ga", 0.7452, 0.2713, 0.5283], ["Ga", 0.9234, 0.1143, 0.6344], ["O", 0.1174, 0.3724, 0.633], ["Hf", 0.9835, 0.4969, 0.8444], ["O", 0.9514, 0.5029, 0.5919], ["O", 0.764, 0.7717, 0.8976], ["O", 0.5286, 0.1643, 0.7323], ["Ga", 0.9903, 0.2274, 0.4928], ["Ga", 0.2539, 0.8432, 0.8525], ["O", 0.6022, 0.5826, 0.459], ["O", 0.1085, 0.2034, 0.5341], ["O", 0.1336, 0.4924, 0.7208], ["O", 0.4606, 0.1705, 0.806], ["O", 0.7892, 0.0253, 0.6196], ["O", 0.7548, 0.2454, 0.9078], ["Ga", 0.025, 0.0633, 0.7337], ["O", 0.6448, 0.1658, 0.5572], ["O", 0.126, 0.6646, 0.9724], ["O", 0.0619, 0.5421, 0.4792], ["O", 0.9814, 0.3621, 0.8872], ["Ga", 0.8078, 0.3672, 0.6587], ["O", 0.5452, 0.0785, 0.6451], ["Hf", 0.033, 0.5786, 0.5357], ["O", 0.9973, 0.651, 0.8806], ["O", 0.2365, 0.2314, 0.8045], ["O", 0.3642, 0.8816, 0.9801], ["O", 0.1652, 0.9726, 0.5228], ["O", 0.1824, 0.1748, 0.8842], ["O", 0.6316, 0.025, 0.4617], ["Hf", 0.6463, 0.1183, 0.914], ["Ga", 0.0817, 0.8573, 0.5005], ["O", 0.0584, 0.1296, 0.6043], ["O", 0.9602, 0.0843, 0.912], ["O", 0.8886, 0.2714, 0.6224], ["Hf", 0.1564, 0.3383, 0.9034], ["Hf", 0.9644, 0.5159, 0.7411], ["O", 0.2601, 0.7009, 0.8838], ["O", 0.1795, 0.6655, 0.5608], ["O", 0.3488, 0.591, 0.7323], ["Ga", 0.8033, 0.1324, 0.72], ["O", 0.755, 0.7921, 0.4806], ["O", 0.1468, 0.4292, 0.5471], ["O", 0.5076, 0.577, 0.8899], ["O", 0.6755, 0.4041, 0.5542], ["O", 0.5381, 0.4008, 0.7017], ["O", 0.8716, 0.3414, 0.9758], ["O", 0.3487, 0.8083, 0.8069], ["Hf", 0.5618, 0.7453, 0.5923], ["O", 0.1558, 0.452, 0.8493], ["O", 0.5888, 0.5999, 0.5537], ["Hf", 0.3555, 0.1644, 0.8556], ["Ga", 0.9086, 0.2544, 0.9237], ["Ga", 0.2489, 0.9195, 0.7732], ["O", 0.5295, 0.3104, 0.6293], ["Hf", 0.0373, 0.3051, 0.5803], ["O", 0.8329, 0.1533, 0.4876], ["O", 0.7359, 0.0148, 0.8719], ["O", 0.3486, 0.55, 0.8189], ["O", 0.3903, 0.3497, 0.9755], ["Ga", 0.3027, 0.6832, 0.5226], ["O", 0.121, 0.6472, 0.6458], ["O", 0.7246, 0.531, 0.9485], ["O", 0.3743, 0.5452, 0.5048], ["O", 0.4856, 0.135, 0.8931], ["O", 0.9973, 0.6833, 0.7226], ["O", 0.8066, 0.9429, 0.5349], ["O", 0.8483, 0.5868, 0.5272], ["Ga", 0.6761, 0.9711, 0.6563], ["Hf", 0.7073, 0.5198, 0.797], ["O", 0.2418, 0.4818, 0.9314], ["O", 0.3898, 0.0714, 0.5674], ["O", 0.7339, 0.9947, 0.952], ["O", 0.3399, 0.351, 0.8688], ["O", 0.9509, 0.1119, 0.826], ["O", 0.7072, 0.4756, 0.6351], ["O", 0.1983, 0.9189, 0.6043], ["Ga", 0.8611, 0.7233, 0.8563], ["O", 0.6449, 0.3629, 0.8004], ["Ga", 0.3756, 0.4313, 0.7149], ["O", 0.0717, 0.2668, 0.9519], ["O", 0.5977, 0.1523, 0.9768], ["O", 0.9269, 0.3929, 0.7971], ["Hf", 0.8603, 0.932, 0.9163], ["O", 0.9304, 0.0591, 0.6863], ["O", 0.3693, 0.3624, 0.7651], ["O", 0.9868, 0.7615, 0.5307], ["O", 0.8053, 0.5653, 0.8467], ["O", 0.405, 0.8735, 0.4548], ["O", 0.5193, 0.631, 0.6393], ["O", 0.4372, 0.3567, 0.5386], ["O", 0.3916, 0.7419, 0.5647], ["O", 0.9451, 0.2069, 0.7418], ["O", 0.1229, 0.8788, 0.8139], ["O", 0.4185, 0.8483, 0.6269], ["Ga", 0.464, 0.9867, 0.6065], ["Hf", 0.3463, 0.5389, 0.8806], ["Hf", 0.1859, 0.6554, 0.7053], ["Hf", 0.6451, 0.6485, 0.9182], ["O", 0.9241, 0.4623, 0.681], ["O", 0.1485, 0.8964, 0.8979], ["Hf", 0.0804, 0.0339, 0.8641], ["Hf", 0.0072, 0.7852, 0.7735], ["O", 0.9359, 0.9514, 0.7621], ["O", 0.4988, 0.7962, 0.7304], ["O", 0.9353, 0.905, 0.8612], ["Hf", 0.3279, 0.1793, 0.7537], ["Ga", 0.4748, 0.7597, 0.6754], ["O", 0.298, 0.3223, 0.4706], ["Ga", 0.0358, 0.5106, 0.6427], ["Hf", 0.2546, 0.7597, 0.611], ["O", 0.6457, 0.9427, 0.7943], ["O", 0.3525, 0.4628, 0.6583], ["Hf", 0.5576, 0.4777, 0.5125], ["O", 0.9037, 0.307, 0.5386], ["O", 0.2077, 0.7552, 0.4824], ["O", 0.3001, 0.2404, 0.6015], ["Hf", 0.1079, 0.7335, 0.9188], ["O", 0.2765, 0.0076, 0.8446], ["O", 0.0131, 0.6111, 0.7963], ["O", 0.9661, 0.8232, 0.9503], ["Ga", 0.7111, 0.022, 0.5697], ["Hf", 0.1985, 0.0659, 0.5692], ["O", 0.0926, 0.1546, 0.4518], ["Ga", 0.2676, 0.3268, 0.6474], ["O", 0.9685, 0.93, 0.4653], ["Hf", 0.79, 0.9782, 0.4762], ["Ga", 0.8227, 0.7608, 0.532], ["O", 0.8451, 0.791, 0.8058], ["O", 0.6234, 0.8217, 0.6525]]}, "definitions": "The barrier for holes is the channel's valence edge less the insulator's, and that for electrons is the insulator's conduction edge less the channel's. By our own rule, the glass's valence edge passes over one filled level for every 20 anions, which in oxides usually puts it 0.2 to 0.7 eV under the highest, and with nitrogen can put it further. Its conduction edge passes over up to as many empty levels that are spread over fewer than ten atoms.", "run_times": ["r²SCAN and HSE06 on the channel's crystal in our DFT code (8 atoms): 46 s on 16 vCPUs (Intel Xeon).", "melt, quench and vibrations of the glass with PET-MAD, 6 runs (110 atoms): 1,076 to 1,685 s each on 4 vCPUs (Intel Xeon).", "r²SCAN relaxation of the glass in our DFT code, 6 runs (110 atoms): 216 to 539 s each on 16 vCPUs (AMD EPYC).", "levels of the glass in our DFT code, once with HSE06 and twice with dielectric-dependent PBE0, 6 runs (110 atoms): 463 to 854 s each on 16 vCPUs (AMD EPYC, Intel Xeon).", "melt and quench of the insulator on the channel with PET-MAD, 10 runs (243 atoms): 553 to 1,423 s each on 16 vCPUs (AMD EPYC, Intel Xeon).", "r²SCAN relaxation of the stack in our DFT code, 10 runs (243 atoms): 373 to 686 s each on 16 vCPUs (AMD EPYC, Intel Xeon)."]}